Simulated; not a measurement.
{"formula": "Zr3Ni4Al2", "space_group": "C2/m", "property": "relaxed structure and formation energy", "method": {"name": "r²SCAN", "program": "dft", "known_error": "On alloys and other crystals with few anions or none in our tests, it missed measured formation enthalpies by 0.05 eV per atom and volumes by 1.5% on average. Its competing phases and elements may have used any of our builds. Put on one zero, their energies agreed within 0.13 meV per atom in nine of ten, but about one magnetic run in fifty ended in another state."}, "notes": ["The hull is built from a list of measured and predicted phases of these elements, in the same method. Most of those were relaxed by a learned potential and then loosely by DFT, which in a few left the potential's cell as it was.", "In our tests the cohesive energies of 22 transition metals missed by 0.4 eV per atom on average, and a compound carries its elements' errors in proportion.", "The states at the Fermi level are averaged over about 0.1 eV.", "A label such as Zr1 counts that element's sites, in the structure's order.", "The formation energy is relative to ω-Zr (lower in r²SCAN than its usual form), ferromagnetic fcc Ni and fcc Al.", "Our list of phases has no other structure of this formula, so none was compared."], "structure": {"cell": {"a": 8.903, "b": 4.033, "c": 7.848, "beta": 94.57}, "sites": [["Zr", "2a", 0, 0, 0], ["Zr", "4i", 0.3709, 0, 0.6109], ["Ni", "4i", 0.0814, 0, 0.632], ["Ni", "4i", 0.2842, 0, 0.9106], ["Al", "4i", 0.3248, 0, 0.2147]], "relaxed_in": "r²SCAN", "before_relaxation": {"source": "a calculated one from the Alexandria database", "space_group": "C2/m", "cell": {"a": 8.954, "b": 4.053, "c": 7.933, "beta": 94.87}, "sites": [["Zr", "2a", 0, 0, 0], ["Zr", "4i", 0.3698, 0, 0.61], ["Ni", "4i", 0.0795, 0, 0.6334], ["Ni", "4i", 0.2854, 0, 0.9119], ["Al", "4i", 0.3249, 0, 0.216]]}}, "values": {"formation_energy_eV_per_atom": -0.523, "energy_above_hull_meV_per_atom": 88, "cohesive_energy_eV_per_atom": 5.29, "band_gap_eV": 0.0, "states_at_fermi_level_per_eV_per_atom": 0.72, "unenhanced_sommerfeld_coefficient_mJ_per_K2_per_mol_of_atoms": 1.71, "density_g_per_cm3": 6.65, "volume_Å3_per_atom": 15.6, "magnetic_order": "none", "dimensions_of_bonding": 3, "is_polar": false, "nearest_neighbours_Å": {"Ni–Al": 2.39, "Ni–Ni": 2.43, "Zr–Ni": 2.53}, "neighbours": {"Zr1": "8 Ni (2 at 2.68, 4 at 2.83 and 2 at 3.03 Å) and 6 Al (4 at 3.12 and 2 at 3.23 Å)", "Zr2": "6 Ni at 2.53 to 2.83 Å, 4 Al (1 at 2.94, 2 at 3.06 and 1 at 3.10 Å) and 3 Zr (1 at 2.99 and 2 at 3.34 Å)", "Ni1": "2 Ni at 2.43 and 2.72 Å, 2 Al at 2.46 Å and 6 Zr at 2.60 to 3.03 Å", "Ni2": "3 Al (1 at 2.39 and 2 at 2.41 Å), 4 Zr (1 at 2.53, 1 at 2.68 and 2 at 2.83 Å) and 3 Ni (2 at 2.56 and 1 at 2.72 Å)", "Al": "5 Ni (1 at 2.39, 2 at 2.41 and 2 at 2.46 Å) and 7 Zr at 2.94 to 3.23 Å"}, "lowest_mixture_of_other_formulas": [{"formula": "Ni2ZrAl", "space_group": "P6_3/mmc", "share_of_atoms": 0.444, "formation_energy_eV_per_atom": -0.639, "structure_is_from": "OQMD"}, {"formula": "ZrNiAl", "space_group": "P-62m", "share_of_atoms": 0.333, "formation_energy_eV_per_atom": -0.677, "structure_is_from": "the Materials Project"}, {"formula": "ZrNi", "space_group": "Cmcm", "share_of_atoms": 0.222, "formation_energy_eV_per_atom": -0.456, "structure_is_from": "the Materials Project"}], "energy_above_that_mixture_meV_per_atom": 88}, "notes_on_the_results": {"notes": ["DFT reaches this structure both by itself and after a learned potential has taken the relaxation's first steps. No distortion of lower symmetry was looked for, except any that an order of spins or orbitals brings, so the crystal may be unstable against one.", "No lower state came from starting with parallel or opposed spins."]}, "run_times": {"relaxation_and_ground_state": ["The learned potential PET-OMat, first guess at the structure, which DFT may not use (9 atoms): 8 s on 4 vCPUs (AMD EPYC).", "r²SCAN single point, 4 runs (9 atoms): from 17 s (240 k-points, light settings) to 42 s (72 k-points, spin-polarised) on 4 vCPUs (Intel Xeon), summing to 1.8 min.", "r²SCAN single point, 18 runs: from 6 s (9 atoms, 240 k-points, spin-polarised, light settings) to 26 s (18 atoms, 144 k-points, spin-polarised, light settings) on 16 vCPUs, summing to 4.3 min.", "r²SCAN relaxation (9 atoms, 300 k-points, 9 steps): 18 s on 16 vCPUs (Intel Xeon).", "r²SCAN relaxation (9 atoms, 108 k-points, 5 steps): 20 s on 4 vCPUs (Intel Xeon).", "r²SCAN single point with band energies (9 atoms, 360 k-points, bands at 432 k-points): 13 s on 16 vCPUs (Intel Xeon).", "Together these used 87 vCPU-minutes."]}}